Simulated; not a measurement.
{"property": "XPS core-level shifts at a defect", "host": "bixbyite Y₂O₃", "formula": "Y2O3", "space_group": "Ia-3", "defect": "F on a site of O next to Si on a site of Y", "symbol": "F_O–Si_Y(-2)", "charge": -2, "series": ["Core-level shifts of F in bixbyite Y₂O₃", "Core-level shifts of Si in bixbyite Y₂O₃", "Core-level shifts of the host's atoms around a guest on a site of O next to Si on a site of Y in bixbyite Y₂O₃"], "method": "Every value is calculated by DFT, and not measured, in the plane-wave PAW program VASP 6.6.1. The cell has 160 sites, on a lattice from r²SCAN in our DFT code, with one mean-value k-point, a cutoff of 410 eV and the PAW files F, O, Si_GW and Y_sv. The start is the lowest state of this charge in an earlier search of many sites, shapes and spins, in r²SCAN and HSE06. Its relaxation is in the meta-GGA r²SCAN, as a closed shell. That state's bonds, charges and core levels are used to choose at most three atoms, within 5.5 Å of the defect. On that structure, r²SCAN, the screened hybrid HSE06 and the GGA PBEsol give each one's binding energy as the difference of two total energies (ΔSCF), without and with a whole core hole. Its electron leaves the cell, the valence electrons relax, and the atoms and the other core electrons are held. The hole has no spin, and there is no spin–orbit coupling. Such an energy holds a constant of the PAW file, so only its shift is given, from a reference in the same supercell. Our own code aligns each cell with the perfect one by its far atoms' core levels, and takes out the potential of a charged defect's images, as Kumagai and Oba's point charges (Phys. Rev. B 89, 195205) in the crystal's calculated static permittivity. Bader charges are from critic2, with the smooth valence density summed in the whole density's basins, so they can differ from all-electron ones. The warm-ups start from neutral atoms' density, which in a charged cell draws a harmless warning from VASP's mixer (BRMIX).", "definitions": "A positive shift is to a higher binding energy. It's that between two peaks of one sample, with one Fermi level, in the limit of few defects. A defect that moves the Fermi level also moves all the peaks together, which isn't counted. A charged defect's own potential is counted, with no screening by free carriers or by a nearby defect of the other sign. The initial-state part is from the Kohn–Sham core level in the ground state, and the screening part is the rest, which is negative where the electrons screen the hole better than at the reference. The final state is the one that an SCF with a closed shell reached, and there are no satellites, widths or intensities. Few atoms lie beside a dilute defect, so a shift doesn't show that its peak could be seen. A small v is a vacancy.", "lab_check": "This method missed its lab check, whose mark was a mean miss of 25%. On 36 shifts of a host's atom with one or two known bonds changed, r²SCAN's mean miss was 0.63 eV, or 56% of the measured shifts' mean size (59% in HSE06 and 52% in PBEsol). Of the 34 that were measured at 0.3 eV or more, it gave 33 the right sign and 1 almost no shift, but it gave the smaller shift of Si–H in silicon the wrong sign. All are lines of O, C, Si, Ge or As, so no metal's line was checked, and none was measured at a lone defect in a bulk crystal. They are of the same bond at a surface, at an interface or in a film, where its strain, screening and charge differ. Our shift was too large in 13 of the 14 where our defect was charged (mostly O–H), and too small in 15 of the 22 where it was neutral. On 6 shifts between two forms of a guest, mostly in heavily doped or implanted samples, r²SCAN's mean miss was 2.55 eV (89%), with every sign right. Most of that miss is from two shifts in SiO₂ between forms of opposite charge, which it made about 2.5 times too large.", "known_error": "In our tests in r²SCAN, a cell about twice as large moved 35 shifts at 16 charged defects by a mean 0.02 eV (1.5% of their mean size) and at most 0.08, and 12 shifts at 6 neutral ones by a mean 0.04 eV (6%) and at most 0.15, at a deep defect in silicon. A cutoff of 600 eV with harder PAW files for the light elements moved 20 shifts by a mean 0.01 eV (0.7%). Like atoms' core levels in the perfect cells differ by up to 0.04 eV, and mostly by under 0.01, so a shift of under 0.1 eV means little. Searching 61 defects again, with three times the random moves, found a lower state at 7 of their 183 stable charges (4%).", "notes": ["In our tests on a few gas molecules, the frozen core of this PAW file for Si made Si 2p shifts about 10% larger than all-electron ΔSCF's in PySCF with bonds to F or Cl, and about 20% with bonds to O."], "lines": [{"line": "F 1s", "atom": "F1", "which": "the defect's own F", "neighbours_in_r²SCAN": "3 Y at 2.19 to 2.39 Å and 4 O at 2.69 to 2.76 Å", "Bader_charge_in_r²SCAN_e": -0.86, "against": "the line of F_O(+1) in the same crystal", "shift_eV": {"r²SCAN": -2.08, "HSE06": -2.13, "PBEsol": -1.93}, "agreement_between_methods": "The three methods agree on the sign. They span 0.20 eV, or 10% of their mean size.", "parts_in_r²SCAN_eV": {"initial_state": -1.95, "screening": -0.13}, "alignment_and_images_included_in_r²SCAN_eV": -0.69, "reference_sites_in_r²SCAN": [{"neighbours": "4 Y at 2.35 to 2.48 Å and 5 O at 2.87 to 3.02 Å", "Bader_charge_e": -0.86}]}, {"line": "Si 2p", "atom": "Si2", "which": "the defect's own Si", "neighbours_in_r²SCAN": "2 O at 1.77 to 1.79 Å", "Bader_charge_in_r²SCAN_e": 0.54, "against": "the line of Si_Y(+1) in the same crystal", "shift_eV": {"r²SCAN": -4.0, "HSE06": -3.99, "PBEsol": -3.51}, "agreement_between_methods": "The three methods agree on the sign. They span 0.49 eV, or 13% of their mean size.", "parts_in_r²SCAN_eV": {"initial_state": -2.88, "screening": -1.12}, "alignment_and_images_included_in_r²SCAN_eV": -0.67, "reference_sites_in_r²SCAN": [{"neighbours": "4 O at 1.69 Å", "Bader_charge_e": 3.16}]}, {"line": "Y 3d", "atom": "Y5", "which": "the Y whose bonds the defect changes most, or one of several such, which is on or near a site of its own, 2.2 Å from the nearest part of the defect", "neighbours_in_r²SCAN": "1 F at 2.19 Å and 5 O at 2.19 to 2.41 Å", "Bader_charge_in_r²SCAN_e": 2.21, "against": "the line of Y on the same kind of site in the perfect crystal", "note": "With the hole the lowest empty level lies only 0.20 eV in r²SCAN and 0.12 eV in PBEsol above the highest filled one, at this k-point, and the far atoms feel only part of the charge that they do of a hole in the perfect crystal (72% in PBEsol). So some charge may have fallen towards that hole, or another final state may lie close by, and this shift is less sure.", "shift_eV": {"r²SCAN": -0.65, "HSE06": -0.62, "PBEsol": -0.65}, "shift_from_the_mean_line_of_all_its_sites_eV": {"r²SCAN": -0.57, "HSE06": -0.54, "PBEsol": -0.57}, "agreement_between_methods": "The three methods agree on the sign. They span 0.03 eV, or 5% of their mean size.", "parts_in_r²SCAN_eV": {"initial_state": -0.44, "screening": -0.21}, "alignment_and_images_included_in_r²SCAN_eV": -0.44, "reference_sites_in_r²SCAN": [{"is_this_atom's": true, "share": 0.25, "neighbours": "6 O at 2.28 Å", "Bader_charge_e": 2.21, "shift_from_the_mean_eV": 0.08}, {"share": 0.75, "neighbours": "6 O at 2.25 to 2.33 Å", "Bader_charge_e": 2.2, "shift_from_the_mean_eV": -0.03}]}], "structure_in_r²SCAN": {"shape": "One F lies between the sites, with 3 Y at 2.19 to 2.39 Å and 4 O at 2.69 to 2.76 Å. One Si lies between the sites, with 2 O at 1.77 to 1.79 Å. A 6-fold site of Y is empty, 3.25 Å from the F and 1.06 Å from the Si. A 4-fold site of O is empty, 1.00 Å from the F and 2.14 Å from the Si. The two empty sites are 2.27 Å apart. Those two atoms are 3.11 Å apart. The empty site of Y is of kind 2 of 2, which has 6 O at 2.25 to 2.33 Å in the perfect crystal.", "largest_force_eV_per_Å": 0.03, "nearest_and_most_shifted_atoms": {"columns": "atom, x, y and z (Å from the defect's middle), Bader charge (e), and initial-state shift (eV; F 1s, O 1s, Si 2p and Y 3d) from its own site in the perfect crystal, or for one of the defect's own atoms from its reference", "rows": ["F1 -1.001 0.856 1.250 -0.86 -1.95", "Si2 1.127 -0.377 -0.651 +0.54 -2.88", "O3 1.898 -0.030 -2.207 -1.59 +0.18", "O4 1.889 -1.891 -0.085 -1.58 +0.18", "Y5 -2.038 -1.059 1.512 +2.21 -0.44", "Y6 0.845 2.055 1.489 +2.16 -0.36", "Y7 -1.930 1.660 -0.799 +2.20 -0.24", "O8 -0.687 -2.485 -2.995 -1.42 -1.25", "O9 -0.912 2.936 2.958 -1.45 -0.65", "O10 -3.095 0.537 2.971 -1.46 -0.59", "O11 -0.535 3.275 0.020 -1.47 -0.40", "O12 -3.352 0.087 0.035 -1.47 -0.41", "O13 -1.166 -2.720 0.389 -1.44 -1.02", "O14 -1.182 0.851 -2.655 -1.44 -1.06", "Y15 3.266 -0.775 1.458 +2.09 -0.62", "Y16 3.286 1.662 -1.355 +2.13 -0.52", "Y17 -1.932 -3.534 -1.485 +2.20 -0.67", "Y18 -1.963 -0.922 -3.727 +2.20 -0.82", "Y19 0.656 -3.939 -3.773 +2.18 -0.62", "O20 -3.063 -4.799 0.139 -1.46 -0.64"]}, "references": {"F_O(+1)": "One F lies on a 4-fold site of O, with 4 Y at 2.35 to 2.48 Å and 5 O at 2.87 to 3.02 Å.", "Si_Y(+1)": "One Si lies 0.36 Å from a 6-fold site of Y, with 4 O at 1.69 Å. The site of Y that holds Si is of kind 2 of 2, which has 6 O at 2.25 to 2.33 Å in the perfect crystal."}, "primitive_cell_Å": ["5.3045 5.3045 5.3045", "5.3045 -5.3045 -5.3045", "-5.3045 5.3045 -5.3045"], "supercell_matrix": [[-1, 1, 0], [0, -1, 1], [1, 2, 1]], "nearest_image_Å": 15}, "run_times": ["r²SCAN relaxation in VASP, with core levels and a triplet's single point, 3 runs (160 atoms): 1,440 to 1,728 s each on 16 vCPUs (AMD EPYC, Intel Xeon).", "r²SCAN relaxation of the perfect cell in VASP, with core levels and Bader charges (160 atoms): 566 s on 16 vCPUs (AMD EPYC).", "r²SCAN single point in VASP, and its Bader charges in critic2, 4 runs (160 atoms): 420 to 779 s each on 16 vCPUs (AMD EPYC, Intel Xeon).", "r²SCAN single points without a core hole and with each, in VASP, from a semilocal warm-up, 5 runs (160 atoms): 598 to 3,636 s each on 16 vCPUs (AMD EPYC, Intel Xeon).", "HSE06 single point without a core hole, in VASP, from a semilocal warm-up, 4 runs (160 atoms): 3,131 to 4,170 s each on 16 vCPUs (AMD EPYC).", "HSE06 single point with a core hole, in VASP, from a semilocal warm-up, 8 runs (160 atoms): 3,004 to 4,435 s each on 16 vCPUs (AMD EPYC, Intel Xeon).", "PBEsol single points without a core hole and with each, in VASP, from a semilocal warm-up, 5 runs (160 atoms): 494 to 2,082 s each on 16 vCPUs (AMD EPYC).", "PBEsol single point without a core hole, in VASP, from a semilocal warm-up (160 atoms): 256 s on 16 vCPUs (AMD EPYC)."]}